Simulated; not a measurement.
{"formula": "Ca8AgN4", "space_group": "I4/m", "property": "Bader charges", "method": {"name": "r²SCAN, with Bader's analysis of the density", "program": "our DFT code", "known_error": "In our tests on over 100 crystals, our DFT code's and VASP's mean charges of an element differed by 0.01 e in the median, and by about 0.3 e at most, in perchlorates, where our DFT code's match a calculation with all the electrons."}, "notes": ["Sites are numbered by element in the order of the structure's list, and are given only where an element's atoms differ by 0.05 e or more.", "A Bader charge is not an oxidation state: in a salt it's usually smaller, and in an alloy it also counts how the atoms share the space.", "Our own script averages the atoms' charges, and gives any maximum of the density on a bond between two like atoms of a non-metal or metalloid to those atoms.", "Electrons between the atoms, as in an electride, count as an atom's unless the density has a maximum there."], "caution": "The crystal's structure or ground state is in some doubt; see the notes after the results.", "structure": {"cell": {"a": 12.467, "c": 3.593}, "sites": [["Ag", "2a", 0, 0, 0], ["Ca", "8h", 0.0429, 0.3357, 0], ["Ca", "8h", 0.3046, 0.3476, 0], ["N", "8h", 0.1542, 0.6691, 0]], "relaxed_in": "r²SCAN", "starting_structure": "a calculated one from the Alexandria database"}, "values": {"mean_charges_e": {"Ag": -1.89, "Ca": 1.31, "N": -2.1}, "charges_of_unlike_sites_e": {"Ca1": 1.27, "Ca2": 1.35}, "mean_basin_volumes_Å3": {"Ag": 58.5, "Ca": 15.9, "N": 22.3}, "electrons_outside_the_atoms_per_formula_unit": 0.22}, "ground_state": {"method": "r²SCAN", "program": "our DFT code", "energy_above_hull_meV_per_atom": 71, "magnetic_order": "ferromagnetic", "kind_of_order_is_decided_in_this_method": false}, "notes_on_the_results": {"notes": ["The density has maxima away from the nuclei, whose 0.22 electrons per formula unit belong to no atom.", "The remaining notes are on the crystal's structure and ground state.", "The magnetic order is undecided, since no order with opposed spins was tried. DFT often gives a metal weak moments that the real one lacks, so this one's may not be real."]}, "run_times": {"this_property": ["Our DFT code, r²SCAN single point with Bader charges (13 atoms, 324 k-points, spin-polarised): 38 s on 16 vCPUs (AMD EPYC)."]}}